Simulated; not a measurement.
{"step": "SiI3OC(CH3)(CHC(CH3)(O))* → SiI2OC(CH3)(CHC(CH3)(O))* + I*", "face": "PtSi(011)", "about": "Part of a network of reactions for the thermal atomic layer deposition of PtSi on itself. The slab was cut from the crystal at rev-vdW-DF2's lattice (a = 5.657, b = 3.626, c = 5.967 Å), and is 8.2 Å thick, with its lowest 50% of atoms held and Si outermost. In rev-vdW-DF2 it had the lowest surface energy of 37 endings of 9 low-index faces that aren't polar, each in its smallest cell, at chemical potentials midway between those of the film's equilibria with its two neighbouring solids. In rev-vdW-DF2's tests of this slab with Cl, CO and an adatom, a finer k-mesh than the energies' moved an energy of adsorption by up to 0.02 eV (1.4%), and more held layers by 0.11 eV (9.7%), where the percentages are of those energies' mean size.", "method": "Plane-wave PAW DFT in our DFT code. rev-vdW-DF2 made the structures and vibrations, from starts that learned potentials proposed, and r²SCAN+rVV10, optB88-vdW and RPBE are single points on those structures. optB88-vdW is close kin to rev-vdW-DF2, so their agreement shows little, and RPBE has no dispersion, so it binds large fragments too weakly. A star marks what is adsorbed. Each fragment is alone in its cell on a clean face, where a film that grows is crowded and rough. Energies are electronic, with no zero-point energy unless they say so. The slab is Pt48Si48, with its lowest 48 atoms held, in a cell of 1.58 nm² by 27.5 Å, with a dipole correction. Its k-mesh is 2×2 shifted for structures and 2×2 shifted for energies, which are extrapolated from a Gaussian smearing of 0.2 eV. Each energy had a search for lower electronic states. rev-vdW-DF2's also tested for a magnet, and the other methods have spin only where it found one. Wavenumbers are with the slab held still, so by the reduced mass the stretch of a bond to one of its atoms is too low, by up to about half where that atom is much the lighter. Reactants and products are each at their lowest found, and apart, from runs that aren't among those timed here. For a metal complex that any cycle doses, a whole silane, H2, O2, O3 and N2O, that is only among the forms in which it lands from the gas. Free molecules and solids were relaxed in rev-vdW-DF2 too, in cells and meshes of their own, and each method has one cutoff for them and the slab. Atoms count as bonded within 1.22 times the sum of their covalent radii plus 0.1 Å, and hollows of different stacking aren't told apart.", "search": "The learned potential PET-MAD began 18 scans and 40 guesses with the bonds half made, and refined the lowest, which it also tried at 24 other places. Another learned potential climbed from 32 copies of the lowest tops. DFT tried 4 of the lowest paths, and a lower one may exist. Moves between sites and conformers are taken to be faster than the step. One calculator jumped between all these structures, which is the likely cause of any warning on its trajectory's energy.", "known_errors": ["Against 15 barriers of small molecules on Ru, Rh, Ir and NiAl, derived from measurements (three are those of functionals that match molecular beams, one of them RPBE), the mean absolute error was 0.41 eV (46% of the mean size) in rev-vdW-DF2, 0.50 (55%) in r²SCAN+rVV10, 0.35 (39%) in optB88-vdW and 0.16 (18%) in RPBE. On average rev-vdW-DF2 put the 7 from the gas 0.56 eV (77%) too low, the 5 splittings on the surface 0.29 eV (31%) too low and the 3 recombinations 0.28 eV (22%) too high. In rev-vdW-DF2, 29 differences between them of over 0.2 eV (0.87 on average) were 58% off, and 86% had the right sign. So rev-vdW-DF2 missed our pass mark (0.2 eV and 25%, with differences under 50% off and 85% right in sign). RPBE met it. Trends between faces are barely tested. No measured case had a halogen, a precursor or a large ligand, or was on Mo or a silicide.", "A random 162 steps were searched again on PET-MAD alone, about three times as hard and from another seed. In rev-vdW-DF2 its top was over 0.1 eV lower (about 14% of a typical barrier) in 24, and that much higher in 11. Only 10 of the lower ones were converged saddles that lead to the products, and those were at most 0.5 eV lower.", "As a test of the program alone, VASP made r²SCAN+rVV10 single points on the same structures for 1099 steps of smaller fragments without spin. Its barriers differed from our DFT code's by a mean 0.004 eV (0.6% of their mean size), and by at most 0.03."], "outcome": "The top is a saddle that was converged on DFT's forces, with a negative curvature along its mode. DFT relaxations from its two sides gave the structures before and after it. Those could stop at 0.05 eV/Å, so either may be a shelf and no true minimum.", "top_above_the_reactants_eV": {"rev-vdW-DF2": 0.06, "r²SCAN+rVV10": 0.11, "optB88-vdW": 0.11, "RPBE": 0.08, "range": "0.05 eV, of values near zero (0.05 eV without RPBE)"}, "top_above_the_free_molecule_eV": {"rev-vdW-DF2": -2.68, "r²SCAN+rVV10": -3.09, "optB88-vdW": -2.83, "RPBE": -0.82, "range": "2.27 eV, 96% of their mean size (0.41 eV without RPBE)", "signs": "agree"}, "reaction_energy_eV": {"rev-vdW-DF2": -1.53, "r²SCAN+rVV10": -1.71, "optB88-vdW": -1.39, "RPBE": -1.41, "range": "0.32 eV, 21% of their mean size (0.32 eV without RPBE)", "signs": "agree"}, "rates": {"about": "By transition-state theory, at kT/h over the highest in free energy of the top and the two sides, with no tunnelling, diffusion or count of equivalent paths. Where two fragments meet, a constant is per site, and is to be multiplied by both coverages. The adsorbate's atoms vibrate harmonically on a rigid slab, with imaginary modes and those under 50 cm⁻¹ raised to that, which understates the entropy of what is loosely bound.", "°C": [200, 300, 400], "forward": {"rev-vdW-DF2_zero_point_change_to_the_top_eV": -0.03, "rev-vdW-DF2_prefactor_over_the_top_at_300_°C_per_s": "5.9e+12", "log10_rate_constant_per_s": {"rev-vdW-DF2": [12.3, 12.5, 12.5], "r²SCAN+rVV10": [11.9, 12.1, 12.2], "optB88-vdW": [11.8, 12.0, 12.2], "RPBE": [12.2, 12.4, 12.4], "range": [0.5, 0.5, 0.3], "range_without_RPBE": [0.5, 0.5, 0.3]}}, "backward": {"rev-vdW-DF2_zero_point_change_to_the_top_eV": -0.02, "rev-vdW-DF2_prefactor_over_the_top_at_300_°C_per_s": "6.2e+12", "log10_rate_constant_per_s": {"rev-vdW-DF2": [-4.0, -1.1, 1.0], "r²SCAN+rVV10": [-6.3, -3.0, -0.6], "optB88-vdW": [-3.0, -0.3, 1.7], "RPBE": [-2.8, -0.1, 1.9], "range": [3.5, 2.9, 2.5], "range_without_RPBE": [3.3, 2.7, 2.3]}}, "from_the_gas": {"about": "Of an ideal gas that is trapped at every collision, and then either leaves or takes this step, on 15 sites a nm².", "collisions_per_site_and_s_at_10_Pa": [3600.0, 3300.0, 3000.0], "log10_chance_per_collision": {"rev-vdW-DF2": [0.0, 0.0, 0.0], "r²SCAN+rVV10": [0.0, 0.0, 0.0], "optB88-vdW": [0.0, 0.0, 0.0], "RPBE": [0.0, -0.4, -1.1], "range": [0.0, 0.4, 1.1], "range_without_RPBE": [0.0, 0.0, 0.0]}}}, "in_rev-vdW-DF2": {"apart": {"SiI3OC(CH3)(CHC(CH3)(O))*": "O to 1 Si; C to 1 Si", "SiI2OC(CH3)(CHC(CH3)(O))*": "O to 1 Si; C to 1 Si; Si to 1 Pt; I to 1 Si", "I*": "I to 1 Si"}, "along_the_path": {"before": {"eV_against_the_top_on_the_structures_mesh": -0.05, "parting_Si15–I16_Å": 2.56, "bonded": "O to 1 Si; C to 1 Si; I to 1 Si"}, "top": {"eV_against_the_top_on_the_structures_mesh": 0.0, "parting_Si15–I16_Å": 2.77, "bonded": "O to 1 Si; C to 1 Si; I to 1 Si (×2)"}, "after": {"eV_against_the_top_on_the_structures_mesh": -0.41, "parting_Si15–I16_Å": 3.29, "bonded": "O to 1 Si; C to 1 Si; I to 1 Si (×2)"}}, "at_the_top": {"bonds_to_the_slab_Å": {"O6–Si(s)": [1.67], "C9–Si(s)": [1.96], "I16–Si(s)": [2.64], "I17–Si(s)": [2.87]}, "own_bonds_Å": {"C1–C5": 1.49, "C5–O6": 1.39, "C5–C7": 1.35, "C7–C9": 1.51, "C9–C10": 1.52, "C9–O14": 1.44, "O14–Si15": 1.62, "Si15–I16": 2.77, "Si15–I17": 2.69, "Si15–I18": 2.52}, "bader_charge_e": -1.58, "bader_charges_e": {"C1": 0.04, "C5": 0.48, "O6": -1.36, "C7": -0.04, "C9": -0.08, "C10": 0.02, "O14": -1.39, "Si15": 1.49, "I16": -0.29, "I17": -0.22, "I18": -0.4}, "work_function_eV": {"clean": 5.07, "with_it": 4.86}, "largest_move_of_a_slab_atom_Å": 0.12, "wavenumbers_cm-1": "39i 18 25 31 44 50 66 67 71 88 103 118 133 168 190 225 231 245 250 278 306 333 350 408 490 511 571 630 711 778 860 927 998 1016 1020 1037 1077 1141 1159 1285 1351 1362 1412 1420 1422 1432 1609 2915 2931 2977 2997 3031 3039 3080", "structure_Å": "C1 0.00 0.00 2.72; H2 -0.88 -0.40 3.24; H3 -0.34 0.64 1.89; H4 0.57 0.64 3.41; C5 0.87 -1.09 2.20; O6 2.02 -0.61 1.58; C7 0.59 -2.41 2.33; H8 -0.36 -2.64 2.80; C9 1.35 -3.63 1.88; C10 2.81 -3.69 2.32; H11 3.29 -4.60 1.93; H12 3.36 -2.81 1.94; H13 2.85 -3.68 3.42; O14 0.63 -4.78 2.36; Si15 0.54 -6.09 3.31; I16 -2.06 -6.55 2.46; I17 2.00 -8.07 2.24; I18 0.46 -5.38 5.73; Si(s) 2.21 -0.48 -0.07; Si(s) 1.06 -3.74 -0.06; Si(s) -1.47 -6.38 -0.11; Si(s) 3.31 -9.30 0.01"}}, "notes": ["SiI3OC(CH3)(CHC(CH3)(O))* is taken as it lands from the gas, with no full bond from its Si to the slab. A form with one may be much lower, and may be the one in which it lands on another face."], "run_times": ["a search for a fragment's poses with the learned potential PET-MAD (114 atoms): 1,779 s on 16 vCPUs (Intel Xeon).", "a search for a step's saddles with the learned potential PET-MAD (114 atoms): 1,078 s on 16 vCPUs (AMD EPYC).", "rev-vdW-DF2 search for a saddle and its ends in our DFT code, with the learned potential PET-MAD choosing the steps, 2 runs (114 atoms): 444 to 1,012 s each on 16 vCPUs (AMD EPYC).", "rev-vdW-DF2 relaxation of a slab in our DFT code (96 atoms): 43 s on 16 vCPUs (AMD EPYC).", "rev-vdW-DF2 single point on a slab in our DFT code, with a search for lower electronic states, 3 runs (96 to 114 atoms): 36 to 662 s each on 16 vCPUs (AMD EPYC, Intel Xeon).", "r²SCAN+rVV10 single point on a slab in our DFT code, with a search for lower electronic states, 2 runs (96 to 114 atoms): 139 to 237 s each on 16 vCPUs (AMD EPYC).", "optB88-vdW single point on a slab in our DFT code, with a search for lower electronic states, 2 runs (96 to 114 atoms): 39 to 94 s each on 16 vCPUs (AMD EPYC).", "RPBE single point on a slab in our DFT code, with a search for lower electronic states, 2 runs (96 to 114 atoms): 25 to 44 s each on 16 vCPUs (AMD EPYC).", "searches for saddles and their ends with a learned potential, and not DFT (114 atoms): 33 s on one shared H100.", "rev-vdW-DF2 force constants of an adsorbate by finite differences in our DFT code, 3 runs (114 atoms): 783 to 950 s each on 16 vCPUs (AMD EPYC)."]}